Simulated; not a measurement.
{"material": "amorphous As₂₆Ge₂₁Te₄₃Se₁₀", "nominal_atomic_percent": {"As": 26.0, "Ge": 21.0, "Se": 10.0, "Te": 43.0}, "how_its_cells_were_made": "A learned potential (a NEP) cooled 6 melts of about 100 atoms (starting temperature 1200 K) at 0.7 K/ps, under 0.3 GPa, and another, PET-MAD, annealed them. VASP, in r²SCAN+rVV10 without spin, then relaxed each glass's atoms and volume at 0 K. The melts were cooled under a load, which was chosen to bring six trial glasses near their measured densities. So fast a quench leaves more disorder than a real glass has, and the composition may really crystallise or unmix.", "cell": "Number 3 of 6. One cell's values scatter about the glass's.", "atoms_in_the_cell": {"As": 26, "Ge": 21, "Se": 10, "Te": 43}, "structure": {"method": "A learned potential's quench, last relaxed in r²SCAN+rVV10 by our DFT code.", "cubic_cell_side_angstrom": 14.595, "positions_angstrom": {"As": [[13.15, 5.35, 0.66], [13.41, 1.56, 5.12], [6.29, 9.2, 2.23], [2.42, 9.08, 14.1], [8.41, 0.55, 9.68], [0.91, 2.33, 13.11], [1.01, 1.9, 6.19], [10.7, 4.37, 6.13], [2.62, 1.37, 4.42], [1.32, 12.69, 12.58], [12.52, 14.41, 13.07], [6.48, 5.7, 3.44], [3.39, 5.86, 11.62], [6.28, 12.17, 7.59], [2.67, 11.96, 6.33], [5.54, 5.82, 10.33], [13.49, 12.19, 12.66], [2.29, 3.26, 0.44], [1.06, 14.37, 7.51], [8.51, 3.02, 9.58], [12.73, 11.65, 10.37], [7.08, 10.13, 6.3], [0.72, 2.47, 2.2], [13.78, 13.81, 5.89], [5.67, 8.23, 7.15], [5.39, 13.57, 11.77]], "Ge": [[14.48, 9.34, 8.25], [7.62, 3.35, 0.34], [7.27, 5.65, 1.11], [11.65, 9.03, 5.45], [4.77, 13.23, 5.95], [8.93, 1.48, 3.62], [9.15, 6.51, 12.76], [2.39, 7.94, 10.84], [5.67, 10.4, 4.29], [10.65, 4.51, 12.61], [2.45, 4.24, 10.06], [6.79, 5.7, 12.44], [8.89, 12.99, 0.9], [3.34, 12.31, 2.11], [10.76, 8.51, 7.78], [7.56, 6.7, 6.69], [1.28, 4.25, 7.13], [1.21, 0.05, 14.11], [8.76, 3.21, 7.11], [8.87, 0.81, 12.24], [1.24, 4.63, 3.26]], "Se": [[3.54, 4.37, 7.92], [6.78, 0.07, 13.35], [12.92, 5.25, 12.85], [0.33, 11.37, 9.44], [9.34, 6.64, 8.28], [6.67, 3.3, 12.73], [13.24, 2.96, 1.12], [5.59, 6.58, 14.31], [6.76, 4.46, 6.65], [0.22, 4.41, 9.27]], "Te": [[9.64, 10.38, 1.32], [12.29, 2.57, 7.25], [10.24, 13.07, 13.05], [2.88, 1.96, 11.38], [4.5, 7.32, 2.87], [3.96, 9.64, 12.05], [7.01, 11.74, 10.75], [11.95, 9.46, 0.08], [3.5, 0.13, 0.73], [5.88, 12.95, 3.63], [12.08, 7.19, 3.57], [14.09, 9.9, 5.76], [2.11, 8.05, 8.26], [10.4, 11.08, 4.43], [1.24, 5.8, 0.77], [11.01, 3.26, 10.34], [14.45, 5.6, 5.29], [6.71, 1.73, 2.2], [8.34, 7.39, 4.27], [6.05, 8.36, 9.77], [0.4, 8.23, 12.49], [9.55, 10.65, 8.68], [3.13, 9.92, 4.74], [9.92, 8.86, 11.75], [10.5, 14.17, 2.72], [10.32, 3.71, 3.64], [4.4, 1.14, 6.4], [8.51, 0.82, 6.1], [1.03, 13.5, 4.03], [13.67, 9.05, 2.21], [13.6, 14.22, 0.95], [12.02, 14.07, 9.54], [7.85, 10.27, 13.04], [5.8, 0.5, 9.65], [12.71, 7.77, 9.32], [3.61, 4.13, 4.06], [10.94, 12.28, 6.9], [10.16, 2.83, 0.05], [14.56, 0.56, 9.81], [4.01, 11.4, 8.62], [5.1, 10.83, 0.55], [1.24, 11.31, 0.27], [9.53, 6.81, 0.72]]}}, "density": {"method": "The volume that VASP's r²SCAN+rVV10 gave after the learned potential's quench.", "known_error": "It was about 4% under the measured density in 32 chalcogenide glasses and films.", "g_per_cm3": 5.21}, "thermal_conductivity": {"method": "Calculated by the harmonic theory of Allen and Feldman, in r²SCAN+rVV10 without spin, by our plane-wave PAW DFT code. That relaxed the cell's atoms again at its volume, to 0.003 eV/Å, and found its force constants by perturbation theory, at 300 eV and Γ. They were interpolated to 4×4×4 wavevectors, with the long-ranged forces of the Born charges. A mode's diffusivity sums its couplings to the others by the heat flux, and we gave that sum's delta function a Gaussian's standard deviation of 0.33 meV, which is four spacings of the lower half of the modes. The modes have Bose–Einstein statistics, and the structure is frozen at every temperature. Anharmonicity, the long free paths of sound waves, any electrons' heat and a film's interfaces are left out.", "known_error": "It usually reads low, and it failed its check on changes. For about 35 chalcogenide glasses and films at room temperature, it gave a median of about 0.75 of the measured value, and 0.6 to 1.15 for eight in ten. Most bulk selenides read about 0.7, as did Ge₂Sb₂Te₅, the best-measured film, while one laboratory's films and two Te-rich glasses mostly read high. It followed the changes among bulk Ge–Ga–Se glasses, but among like tellurides it did worse than assuming none. Other temperatures are unchecked, and many such glasses soften or crystallise below 600 K.", "at_300_k_w_per_m_k": 0.139, "along_x_y_and_z_at_300_k_w_per_m_k": [0.124, 0.133, 0.16], "by_temperature_w_per_m_k": {"100 K": 0.129, "150 K": 0.135, "200 K": 0.137, "250 K": 0.138, "300 K": 0.139, "400 K": 0.139, "500 K": 0.14, "600 K": 0.14}}, "dielectric_response": {"method": "Perturbation theory in r²SCAN+rVV10 by our DFT code, on one shifted k-point, with the ions' part from the harmonic modes at Γ. One soft mode can dominate that part in a cell.", "known_error": "These weren't checked against measurements, and defect levels in a quenched cell's gap can inflate them. In 99 chalcogenide cells the electronic constant was a median 6% above that of a method in VASP, and the static one 9%. In this cell, the program warned that the k-points may be too few for this response.", "electronic_dielectric_constant": 13.7, "static_dielectric_constant": 20.2, "mean_born_charges_e": {"As": 0.48, "Ge": 1.95, "Se": -1.58, "Te": -0.87}}, "run_times": ["r²SCAN+rVV10 relaxation, perturbation theory with a field and Allen–Feldman sums in our DFT code (100 atoms): 1,009 s on 16 vCPUs (AMD EPYC)."]}